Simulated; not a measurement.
{"material": "P-6m2 NbN(10-10) on P4/nmm HfSiS(001)", "family": "joints between two conductors", "design": {"substrate": "HfSiS", "film": "NbN P-6m2", "fit": 1}, "method": "One abrupt interface between two stoichiometric slabs in vacuum, at 0 K, with the film strained to the substrate. Indices are on the axes of each space group's standard setting. Each crystal was relaxed beforehand in r²SCAN+rVV10 in VASP. The learned potential PET-MAD ranked its faces and endings, and with D3 chose the arrangement, and but for magnetic metals and some other magnets set the film's thinning and inner displacements and each slab's far face, which DFT holds as they are. r²SCAN+rVV10 in our DFT code (PAW, 480 eV, dipole correction) relaxed up to 6 Å on each side of the interface, and the same atoms of each slab alone, for up to three pairs of endings. The values are those of the pair with the highest work of separation less the cost of its two cuts, which is the potential's less what the bare slabs gain in DFT.", "check_against_measurements": {"summary": "The works were compared with published values for 30 pairs. The 6 pairs of solid elements, whose values rest on estimated surface energies, were 0.27 J/m² off (root mean square), but the 24 of a metal on a carbide, nitride or boride, mostly measured as liquid drops and then raised by 28% (the median by which the solid metals' calculated surface energies exceed their liquids' measured surface tensions), were 1.3 J/m² too high on average, and their differences hardly beat predicting none (1.15 against 1.26 J/m²). The work functions of 41 faces, nearly all of elements, were 0.31 eV off, and 0.11 eV too low on average. Works between other compounds, and the distance, are unchecked. About a fifth of the library was added after this comparison: most of its magnets, ordered alloys and semimetals, every crystal of over 24 atoms, and those with Pr, Nd or a noble gas.", "properties": {"work of separation": {"bar": "missed, with an error in a change of 1.18 J/m², against a bar of 0.45 and 1.44 for predicting no change", "least_change_taken_as_resolved": "1.45 J/m²"}, "contact potential": {"bar": "missed, with an error in a change of 0.41 eV, against a bar of 0.30 and 0.82 for predicting no change", "least_change_taken_as_resolved": "0.45 eV"}}}, "warnings": ["Nothing tests how far the two crystals would react in time, or whether this interface could be grown. Other faces, endings or oxygen contents can give very different values."], "caution": "Some of these results are doubtful; see the notes after them.", "substrate": {"formula": "HfSiS", "space_group": "P4/nmm", "lattice_lengths_A": [3.515, 3.515, 7.999], "face": "(001)", "cells_in_the_ending": 1, "outer_planes_before_relaxing": "S, Hf at 0.9 Å", "on_the_relaxed_bare_face": "each element's outermost atom lies at a depth of 0.0 Å for S, 1.0 Å for Hf and 3.1 Å for Si", "bare_work_function_eV": 4.73}, "film": {"formula": "NbN", "space_group": "P-6m2", "lattice_lengths_A": [2.948, 2.948, 2.873], "face": "(10-10)", "cells_in_the_ending": 1, "outer_planes_before_relaxing": "N, Nb at 0.9 Å, N at 2.6 Å", "on_the_relaxed_bare_face": "each element's outermost atom lies at a depth of 0.0 Å for N and 0.6 Å for Nb", "note": "The lattice lengths are the unstrained crystal's, and the bare levels the strained film's.", "bare_work_function_eV": 5.54}, "fit": "13 cells of NbN(10-10) on 9 of HfSiS(001), with [1-21-2] along [100], in 111.2 Å² and 238 atoms; the film is strained by +1.8% and −0.8% in the plane and −0.2% along its normal", "values": {"work_of_separation_J_per_m2": 0.43, "shortest_distance_across_A": 3.06, "contact_potential_eV": 0.82}, "standard_errors": {}, "definitions": {"work_of_separation_J_per_m2": "The energy to part the interface into two relaxed slabs, with the film still strained.", "shortest_distance_across_A": "The shortest distance between an atom of the substrate and one of the film.", "contact_potential_eV": "The film's work function less the substrate's, on the bare faces that join."}, "search": ["the learned potential PET-MAD, with D3's dispersion, relaxed 32 placings, and has a work of separation of 0.44 J/m² for this one", "HfSiS ends, before relaxing and in one cell of its face, in S, Hf at 0.9 Å", "NbN ends, before relaxing and in one cell of its face, in N, Nb at 0.9 Å, N at 2.6 Å"], "other_endings": [], "bonding": "shortest distance across 3.06 Å (N–S, the film's atom first); contacts within 1.17 times their covalent radii and 0.7 Å of both atoms' shortest: none", "structure": {"cell_A": [[10.544, 0.0, 0.0], [0.0, 10.544, 0.0], [0.0, 0.0, 40.96]], "symbols": "S Hf Si Si Hf S S Hf Si Si Hf S S Hf Si Si Hf S S Hf Si Si Hf S S Hf Si Si Hf S S Hf Si Si Hf S S Hf Si Si Hf S S Hf Si Si Hf S S Hf Si Si Hf S S Hf Si Si Hf S S Hf Si Si Hf S S Hf Si Si Hf S S Hf Si Si Hf S S Hf Si Si Hf S S Hf Si Si Hf S S Hf Si Si Hf S S Hf Si Si Hf S S Hf Si Si Hf S Nb N Nb N Nb N Nb N Nb N Nb N Nb N Nb N Nb N Nb N Nb N Nb N Nb N Nb N Nb N Nb N Nb N Nb N Nb N Nb N Nb N Nb N Nb N Nb N Nb N Nb N Nb N Nb N Nb N Nb N Nb N Nb N Nb N Nb N Nb N Nb N Nb N Nb N Nb N Nb N Nb N Nb N Nb N Nb N Nb N Nb N Nb N Nb N Nb N Nb N Nb N Nb N Nb N Nb N Nb N Nb N Nb N Nb N Nb N Nb N Nb N Nb N Nb N Nb N Nb N", "substrate_atoms": 108, "positions_from_the_learned_potential_A": [[1.76, 0.0, 6.56], [0.0, 1.76, 7.54], [10.54, 0.0, 9.65], [1.76, 1.76, 9.65], [1.76, 0.0, 11.78], [0.0, 1.76, 12.66], [1.76, 0.0, 14.6], [0.0, 1.76, 15.49], [10.54, 10.54, 17.62], [1.75, 1.76, 17.61], [1.76, 0.0, 19.74], [10.52, 1.75, 20.72], [1.76, 3.52, 6.56], [0.0, 5.27, 7.54], [10.54, 3.52, 9.65], [1.76, 5.27, 9.65], [1.76, 3.51, 11.78], [0.0, 5.27, 12.66], [1.76, 3.51, 14.6], [0.0, 5.27, 15.49], [10.54, 3.51, 17.61], [1.76, 5.27, 17.61], [1.76, 3.51, 19.73], [0.02, 5.26, 20.7], [1.76, 7.03, 6.56], [0.0, 8.79, 7.54], [10.54, 7.03, 9.65], [1.76, 8.79, 9.65], [1.76, 7.03, 11.78], [0.0, 8.79, 12.66], [1.76, 7.03, 14.6], [0.0, 8.79, 15.49], [0.0, 7.03, 17.61], [1.76, 8.79, 17.62], [1.76, 7.03, 19.73], [0.01, 8.78, 20.74], [5.27, 0.0, 6.56], [3.51, 1.76, 7.54], [3.51, 0.0, 9.65], [5.27, 1.76, 9.65], [5.27, 0.0, 11.78], [3.51, 1.76, 12.66], [5.27, 0.0, 14.6], [3.51, 1.76, 15.49], [3.51, 0.0, 17.61], [5.27, 1.76, 17.61], [5.27, 10.54, 19.73], [3.5, 1.78, 20.68], [5.27, 3.52, 6.56], [3.51, 5.27, 7.54], [3.51, 3.52, 9.65], [5.27, 5.27, 9.65], [5.27, 3.51, 11.78], [3.51, 5.27, 12.66], [5.27, 3.51, 14.6], [3.51, 5.27, 15.49], [3.51, 3.52, 17.61], [5.27, 5.27, 17.61], [5.27, 3.51, 19.73], [3.53, 5.29, 20.67], [5.27, 7.03, 6.56], [3.51, 8.79, 7.54], [3.51, 7.03, 9.65], [5.27, 8.79, 9.65], [5.27, 7.03, 11.78], [3.51, 8.79, 12.66], [5.27, 7.03, 14.6], [3.51, 8.79, 15.49], [3.52, 7.03, 17.61], [5.27, 8.79, 17.61], [5.28, 7.03, 19.73], [3.53, 8.81, 20.71], [8.79, 0.0, 6.56], [7.03, 1.76, 7.54], [7.03, 0.0, 9.65], [8.79, 1.76, 9.65], [8.79, 0.0, 11.78], [7.03, 1.76, 12.66], [8.79, 0.0, 14.6], [7.03, 1.76, 15.49], [7.03, 10.54, 17.61], [8.78, 1.75, 17.61], [8.79, 10.54, 19.74], [7.01, 1.74, 20.68], [8.79, 3.52, 6.56], [7.03, 5.27, 7.54], [7.03, 3.52, 9.65], [8.79, 5.27, 9.65], [8.79, 3.51, 11.78], [7.03, 5.27, 12.66], [8.79, 3.51, 14.6], [7.03, 5.27, 15.49], [7.03, 3.51, 17.61], [8.79, 5.27, 17.61], [8.79, 3.51, 19.73], [7.04, 5.25, 20.66], [8.79, 7.03, 6.56], [7.03, 8.79, 7.54], [7.03, 7.03, 9.65], [8.79, 8.79, 9.65], [8.79, 7.03, 11.78], [7.03, 8.79, 12.66], [8.79, 7.03, 14.6], [7.03, 8.79, 15.49], [7.03, 7.03, 17.61], [8.79, 8.79, 17.62], [8.8, 7.03, 19.73], [7.04, 8.76, 20.7], [1.72, 0.52, 34.4], [3.75, 0.92, 33.56], [2.94, 10.25, 31.88], [4.96, 0.11, 31.02], [1.72, 0.51, 29.32], [3.75, 0.92, 28.47], [2.94, 10.24, 26.77], [4.97, 0.1, 25.92], [4.16, 9.44, 24.16], [3.76, 0.9, 23.57], [5.78, 1.33, 34.4], [7.81, 1.73, 33.56], [6.99, 0.51, 31.88], [9.02, 0.92, 31.02], [5.78, 1.32, 29.32], [7.81, 1.73, 28.47], [7.0, 0.51, 26.77], [9.03, 0.92, 25.93], [8.22, 10.25, 24.18], [7.82, 1.72, 23.57], [3.35, 2.95, 34.4], [5.37, 3.35, 33.56], [4.56, 2.14, 31.88], [6.59, 2.54, 31.02], [3.35, 2.94, 29.32], [5.38, 3.35, 28.47], [4.57, 2.13, 26.76], [6.59, 2.54, 25.92], [5.78, 1.32, 24.17], [5.38, 3.36, 23.51], [9.83, 2.14, 34.4], [1.32, 2.54, 33.56], [0.5, 1.32, 31.88], [2.53, 1.73, 31.02], [9.83, 2.13, 29.32], [1.32, 2.54, 28.47], [0.51, 1.32, 26.76], [2.54, 1.73, 25.92], [1.73, 0.51, 24.18], [1.34, 2.55, 23.54], [7.4, 3.76, 34.4], [9.43, 4.16, 33.56], [8.61, 2.95, 31.88], [0.1, 3.35, 31.02], [7.4, 3.76, 29.32], [9.43, 4.16, 28.47], [8.62, 2.94, 26.76], [0.1, 3.35, 25.91], [9.84, 2.14, 24.16], [9.41, 4.16, 23.53], [4.97, 5.38, 34.4], [7.0, 5.79, 33.56], [6.18, 4.57, 31.88], [8.21, 4.97, 31.02], [4.97, 5.38, 29.32], [7.0, 5.78, 28.47], [6.19, 4.57, 26.77], [8.22, 4.97, 25.92], [7.4, 3.76, 24.17], [7.0, 5.8, 23.58], [2.53, 7.01, 34.4], [4.56, 7.41, 33.56], [3.75, 6.19, 31.88], [5.78, 6.6, 31.02], [2.53, 7.0, 29.32], [4.57, 7.4, 28.47], [3.75, 6.19, 26.77], [5.78, 6.6, 25.92], [4.97, 5.38, 24.17], [4.57, 7.39, 23.53], [0.91, 4.57, 34.4], [2.94, 4.97, 33.56], [2.13, 3.76, 31.88], [4.15, 4.16, 31.02], [0.91, 4.57, 29.32], [2.94, 4.97, 28.47], [2.13, 3.75, 26.77], [4.16, 4.16, 25.92], [3.35, 2.95, 24.16], [2.93, 4.97, 23.57], [9.02, 6.2, 34.4], [0.51, 6.6, 33.56], [10.24, 5.38, 31.88], [1.72, 5.79, 31.02], [9.02, 6.19, 29.32], [0.51, 6.59, 28.47], [10.24, 5.38, 26.76], [1.72, 5.78, 25.93], [0.91, 4.57, 24.17], [0.52, 6.6, 23.55], [6.59, 7.82, 34.4], [8.62, 8.22, 33.56], [7.8, 7.0, 31.88], [9.83, 7.41, 31.02], [6.59, 7.81, 29.32], [8.62, 8.22, 28.47], [7.81, 7.0, 26.77], [9.84, 7.41, 25.92], [9.03, 6.19, 24.18], [8.62, 8.21, 23.54], [4.16, 9.44, 34.4], [6.18, 9.84, 33.56], [5.37, 8.62, 31.88], [7.4, 9.03, 31.02], [4.16, 9.43, 29.32], [6.19, 9.84, 28.47], [5.38, 8.62, 26.76], [7.4, 9.03, 25.92], [6.59, 7.81, 24.16], [6.18, 9.86, 23.54], [0.1, 8.63, 34.4], [2.13, 9.03, 33.56], [1.31, 7.81, 31.88], [3.34, 8.22, 31.02], [0.1, 8.62, 29.32], [2.13, 9.03, 28.47], [1.32, 7.81, 26.76], [3.35, 8.22, 25.92], [2.54, 7.0, 24.17], [2.13, 9.03, 23.55], [8.21, 10.25, 34.4], [10.24, 0.11, 33.56], [9.43, 9.44, 31.88], [0.91, 9.84, 31.02], [8.21, 10.24, 29.32], [10.24, 0.1, 28.47], [9.43, 9.43, 26.76], [0.91, 9.84, 25.92], [0.1, 8.62, 24.14], [10.24, 0.11, 23.55]], "relaxed_positions_A": [[1.76, 0.0, 6.56], [0.0, 1.76, 7.54], [10.54, 0.0, 9.65], [1.76, 1.76, 9.65], [1.76, 0.0, 11.78], [0.0, 1.76, 12.66], [1.76, 0.0, 14.6], [0.0, 1.76, 15.49], [10.54, 10.54, 17.63], [1.76, 1.76, 17.63], [1.75, 0.0, 19.76], [10.52, 1.76, 20.72], [1.76, 3.52, 6.56], [0.0, 5.27, 7.54], [10.54, 3.52, 9.65], [1.76, 5.27, 9.65], [1.76, 3.51, 11.78], [0.0, 5.27, 12.66], [1.76, 3.51, 14.6], [0.0, 5.27, 15.49], [10.54, 3.51, 17.63], [1.76, 5.27, 17.63], [1.75, 3.52, 19.76], [0.02, 5.27, 20.71], [1.76, 7.03, 6.56], [0.0, 8.79, 7.54], [10.54, 7.03, 9.65], [1.76, 8.79, 9.65], [1.76, 7.03, 11.78], [0.0, 8.79, 12.66], [1.76, 7.03, 14.6], [0.0, 8.79, 15.49], [0.0, 7.03, 17.63], [1.76, 8.79, 17.63], [1.76, 7.03, 19.76], [0.01, 8.78, 20.74], [5.27, 0.0, 6.56], [3.51, 1.76, 7.54], [3.51, 0.0, 9.65], [5.27, 1.76, 9.65], [5.27, 0.0, 11.78], [3.51, 1.76, 12.66], [5.27, 0.0, 14.6], [3.51, 1.76, 15.49], [3.51, 0.0, 17.63], [5.27, 1.76, 17.63], [5.27, 10.54, 19.76], [3.5, 1.78, 20.69], [5.27, 3.52, 6.56], [3.51, 5.27, 7.54], [3.51, 3.52, 9.65], [5.27, 5.27, 9.65], [5.27, 3.51, 11.78], [3.51, 5.27, 12.66], [5.27, 3.51, 14.6], [3.51, 5.27, 15.49], [3.51, 3.52, 17.63], [5.27, 5.27, 17.63], [5.27, 3.51, 19.76], [3.53, 5.29, 20.67], [5.27, 7.03, 6.56], [3.51, 8.79, 7.54], [3.51, 7.03, 9.65], [5.27, 8.79, 9.65], [5.27, 7.03, 11.78], [3.51, 8.79, 12.66], [5.27, 7.03, 14.6], [3.51, 8.79, 15.49], [3.52, 7.03, 17.63], [5.27, 8.79, 17.63], [5.28, 7.03, 19.76], [3.53, 8.81, 20.71], [8.79, 0.0, 6.56], [7.03, 1.76, 7.54], [7.03, 0.0, 9.65], [8.79, 1.76, 9.65], [8.79, 0.0, 11.78], [7.03, 1.76, 12.66], [8.79, 0.0, 14.6], [7.03, 1.76, 15.49], [7.03, 10.54, 17.63], [8.79, 1.76, 17.63], [8.79, 10.54, 19.76], [7.01, 1.74, 20.69], [8.79, 3.52, 6.56], [7.03, 5.27, 7.54], [7.03, 3.52, 9.65], [8.79, 5.27, 9.65], [8.79, 3.51, 11.78], [7.03, 5.27, 12.66], [8.79, 3.51, 14.6], [7.03, 5.27, 15.49], [7.03, 3.51, 17.63], [8.79, 5.27, 17.63], [8.79, 3.51, 19.76], [7.04, 5.25, 20.67], [8.79, 7.03, 6.56], [7.03, 8.79, 7.54], [7.03, 7.03, 9.65], [8.79, 8.79, 9.65], [8.79, 7.03, 11.78], [7.03, 8.79, 12.66], [8.79, 7.03, 14.6], [7.03, 8.79, 15.49], [7.03, 7.03, 17.63], [8.79, 8.78, 17.63], [8.79, 7.03, 19.76], [7.03, 8.77, 20.7], [1.72, 0.52, 34.48], [3.75, 0.92, 33.64], [2.94, 10.25, 31.96], [4.97, 0.11, 31.1], [1.72, 0.51, 29.4], [3.76, 0.92, 28.55], [2.94, 10.24, 26.84], [4.97, 0.11, 26.0], [4.16, 9.44, 24.23], [3.75, 0.9, 23.67], [5.78, 1.33, 34.48], [7.81, 1.73, 33.64], [6.99, 0.51, 31.96], [9.02, 0.92, 31.1], [5.78, 1.32, 29.4], [7.81, 1.73, 28.55], [7.0, 0.51, 26.84], [9.03, 0.92, 26.01], [8.22, 10.25, 24.25], [7.83, 1.73, 23.68], [3.35, 2.95, 34.48], [5.37, 3.35, 33.64], [4.56, 2.14, 31.96], [6.59, 2.54, 31.1], [3.35, 2.95, 29.4], [5.38, 3.35, 28.55], [4.57, 2.13, 26.84], [6.59, 2.54, 26.0], [5.78, 1.32, 24.24], [5.38, 3.36, 23.61], [9.84, 2.14, 34.48], [1.32, 2.54, 33.64], [0.5, 1.33, 31.96], [2.53, 1.73, 31.1], [9.84, 2.13, 29.4], [1.32, 2.54, 28.55], [0.51, 1.32, 26.84], [2.54, 1.73, 26.0], [1.73, 0.51, 24.26], [1.34, 2.55, 23.64], [7.4, 3.76, 34.48], [9.43, 4.16, 33.64], [8.62, 2.95, 31.96], [0.1, 3.35, 31.1], [7.4, 3.76, 29.4], [9.43, 4.16, 28.55], [8.62, 2.94, 26.84], [0.1, 3.35, 25.99], [9.84, 2.13, 24.23], [9.41, 4.15, 23.63], [4.97, 5.39, 34.48], [7.0, 5.79, 33.64], [6.18, 4.57, 31.96], [8.21, 4.98, 31.1], [4.97, 5.38, 29.4], [7.0, 5.78, 28.55], [6.19, 4.57, 26.84], [8.22, 4.97, 26.0], [7.41, 3.76, 24.25], [7.0, 5.8, 23.69], [2.54, 7.01, 34.48], [4.56, 7.41, 33.64], [3.75, 6.19, 31.96], [5.78, 6.6, 31.1], [2.54, 7.0, 29.4], [4.57, 7.41, 28.55], [3.76, 6.19, 26.85], [5.78, 6.6, 26.0], [4.97, 5.38, 24.25], [4.57, 7.39, 23.63], [0.91, 4.57, 34.48], [2.94, 4.98, 33.64], [2.13, 3.76, 31.96], [4.15, 4.16, 31.1], [0.91, 4.57, 29.4], [2.94, 4.97, 28.55], [2.13, 3.76, 26.84], [4.16, 4.16, 26.0], [3.34, 2.95, 24.24], [2.92, 4.97, 23.68], [9.02, 6.2, 34.48], [0.51, 6.6, 33.64], [10.24, 5.38, 31.96], [1.72, 5.79, 31.1], [9.02, 6.19, 29.4], [0.51, 6.59, 28.55], [10.24, 5.38, 26.84], [1.73, 5.78, 26.01], [0.92, 4.57, 24.24], [0.53, 6.6, 23.65], [6.59, 7.82, 34.48], [8.62, 8.22, 33.64], [7.8, 7.0, 31.96], [9.83, 7.41, 31.1], [6.59, 7.81, 29.4], [8.62, 8.22, 28.55], [7.81, 7.0, 26.84], [9.84, 7.4, 26.0], [9.03, 6.19, 24.25], [8.62, 8.2, 23.64], [4.16, 9.44, 34.48], [6.18, 9.84, 33.64], [5.37, 8.63, 31.96], [7.4, 9.03, 31.1], [4.16, 9.43, 29.4], [6.19, 9.84, 28.55], [5.38, 8.62, 26.84], [7.4, 9.03, 26.0], [6.59, 7.81, 24.24], [6.18, 9.86, 23.64], [0.1, 8.63, 34.48], [2.13, 9.03, 33.64], [1.32, 7.81, 31.96], [3.34, 8.22, 31.1], [0.1, 8.62, 29.4], [2.13, 9.03, 28.55], [1.32, 7.81, 26.84], [3.35, 8.22, 26.0], [2.53, 7.0, 24.25], [2.12, 9.04, 23.65], [8.21, 10.25, 34.48], [10.24, 0.11, 33.64], [9.43, 9.44, 31.96], [0.91, 9.84, 31.1], [8.21, 10.25, 29.4], [10.24, 0.11, 28.55], [9.43, 9.43, 26.84], [0.91, 9.84, 26.0], [0.11, 8.62, 24.22], [10.23, 0.11, 23.65]], "largest_force_eV_per_A": 0.078}, "notes_on_the_results": {"warnings": ["HfSiS has few states at its Fermi level, which its faces, strain or doping can therefore move, and it's calculated without spin–orbit coupling."]}, "run_times": ["structure search with the learned potential PET-MAD and D3 (238 atoms): 419 s on 16 vCPUs (AMD EPYC).", "r²SCAN+rVV10 relaxation of a slab in our DFT code, 3 runs (108 to 238 atoms): 70 to 1,470 s each on 16 vCPUs (Intel Xeon).", "r²SCAN+rVV10 single point of a slab in our DFT code (238 atoms): 505 s on 60 vCPUs (AMD EPYC).", "r²SCAN+rVV10 single point of a slab in our DFT code, 2 runs (108 to 130 atoms): 77 to 89 s each on 16 vCPUs (AMD EPYC, Intel Xeon)."]}